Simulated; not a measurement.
{"formula": "BaPt4Sn12", "space_group": "Im-3", "property": "optical response and colour of a metal", "method": {"name": "r²SCAN", "program": "dft", "known_error": "In our tests on 21 metals, its reflectance near 633 nm missed the measured one by 4 percentage points in the median, but by 19 to 28 in copper, TiN and AuAl₂, and in an earlier test by 38 in VN."}, "notes": ["The spectrum is that of independent particles, without local fields or spin–orbit coupling. The free electrons' damping isn't calculated, but taken as 0.1 eV. The transitions between bands are smeared by 0.1 eV, and their lifetimes, which would smooth peaks and dips, are left out.", "A reflectance is a flat surface's at normal incidence, and the colour is that of its mirror reflection in daylight. They and ε are means over polarisations. The film is free-standing and has that mean ε, and the sunlight is AM1.5G. The sphere is far smaller than the wavelength, and a value for a range is a mean over photon energy. The dip is the lowest clear local minimum from 390 to 750 nm, and its place is only rough.", "The lowest plasmon is taken as the first energy at which ε₁ rises through zero with an ε₂ under 2, or under 5 if that zero is sharp. The strongest peak of energy loss can lie far higher. Over 8 eV ε₁ often grazes zero, so the plasmon can be many eV wide, and another zero could have counted. Its energy hasn't been tested against measurement."], "structure": {"cell": {"a": 9.509}, "sites": [["Ba", "2a", 0, 0, 0], ["Pt", "8c", 0.25, 0.25, 0.25], ["Sn", "24g", 0, 0.1598, 0.3466]], "relaxed_in": "r²SCAN", "starting_structure": "a calculated one from the Alexandria database"}, "values": {"unscreened_plasma_energy_of_free_electrons_eV": 3.19, "lowest_plasmon_eV": 13.27, "interband_onset_eV": null, "reflectance_percent": {"450 nm": 57, "550 nm": 56, "633 nm": 50, "650 nm": 50}, "permittivity_at_633_nm": {"ε1": 2.0, "ε2": 17}, "dip_in_reflectance": {"wavelength_nm": 640, "reflectance_percent": 50}, "interband_ε2": {"0.5 eV": 162, "0.75 eV": 87, "1 eV": 48, "1.25 eV": 25, "1.5 eV": 16, "2 eV": 18, "3 eV": 16, "5 eV": 6.3}, "colour_CIELAB": {"L*": 79, "a*": -3, "b*": -2, "C*": 4}, "sunlight_absorbed_by_an_opaque_piece_percent": 36, "daylight_through_a_10_nm_film_percent": 21, "absorption_of_a_small_sphere_in_water_um2_per_um3": {"400 to 700 nm": 14, "700 to 1350 nm": 5.6}, "mean_interband_ε2_from_800_to_2500_nm": 58}, "ground_state": {"method": "r²SCAN", "program": "dft", "energy_above_hull_meV_per_atom": 0, "magnetic_order": "none"}, "notes_on_the_results": {"notes": ["The mean ε₁ first rises through zero at 0.29 eV, but with an ε₂ of 195 that is too damped to count as a plasmon. The lowest zero that is sharp, or has little loss, is the plasmon at 13.27 eV.", "Up to 8 eV, the mean ε₂ of the transitions between bands has a local peak of 22 at 2.2 eV. It is already over 1 at 0.3 eV, the lowest energy that is looked at, so no onset is given. A clear window, in which it stays under 1 just above the plasmon, is looked for only where the plasmon lies under 5 eV.", "Between 0.5 and 5 eV, a small sphere of it in water absorbs with its most prominent peak at 1.84 eV, where its cross-section for each volume is 12 μm² per μm³ and ε is −0.90 + 16i. By 5 eV that cross-section has risen further, to 84. The sphere's plasmon needs ε₁ near −3.5 and a small ε₂."]}, "run_times": {"this_property": ["r²SCAN single point with independent-particle optics (17 atoms, 6×6×6 k-mesh, 272 bands, k·p interpolation between the k-points): 2.8 min on 4 vCPUs (Intel Xeon)."]}}